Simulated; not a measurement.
{"formula": "Hf2Au", "space_group": "I4/mmm", "property": "relaxed structure and ground state", "method": {"name": "PBE", "program": "dft", "in_general": "The crystal is relaxed with density functional theory in a plane-wave PAW code, using PBE, a GGA functional, with spin. DFT starts from a learned potential's guess (PET-MAD or PET-OMat) where that lies near the starting structure, and from the starting structure too where the guess goes far. A few collinear magnetic orders are tried wherever a moment survives, and the relaxation keeps the starting symmetry unless such an order lowers it. All this is at 0 K, for perfectly ordered crystals, without zero-point energy, spin–orbit coupling, a Hubbard U or long-range dispersion forces."}, "values": {"volume_Å3_per_atom": 20.65, "density_g_per_cm3": 14.85, "formation_energy_eV_per_atom": -0.438, "band_gap_eV": 0.0, "magnetic_order": "none"}, "structure": {"cell": {"a": 3.249, "c": 11.736}, "sites": [["Hf", "4e", 0, 0, 0.3376], ["Au", "2a", 0, 0, 0]], "relaxed_in": "PBE", "starting_structure": "a measured one from the Crystallography Open Database", "before_relaxation": {"space_group": "I4/mmm", "cell": {"a": 3.231, "c": 11.606}, "sites": [["Hf", "4e", 0, 0, 0.34], ["Au", "2a", 0, 0, 0]]}}, "measured": ["Measured at an unlisted temperature: a = 3.231 Å and c = 11.606 Å (Transactions of the Metallurgical Society of AIME 224, 195, 1962; COD 1510176). The relaxed volume is 2.2% larger. In the measured cell, the relaxed fractional coordinates put every atom within 0.03 Å of its measured place."], "notes_on_the_results": {"notes": ["Relaxed Hf₂Au: space group I4/mmm, 3 atoms in the primitive cell, 20.65 Å³ per atom, 14.85 g/cm³", "Neighbours: Hf has 4 Au at 2.99 Å and 8 Hf (4 at 3.08 and 4 at 3.25 Å) [cuboctahedron]. Au has 8 Hf at 2.99 Å and 4 Au at 3.25 Å [cuboctahedron].", "Formation energy: −0.438 eV per atom, from hcp Hf (space group P6_3/mmc) and fcc Au (space group Fm-3m).", "Magnetism: no moments. No lower state came from starting with parallel spins.", "Band gap (PBE): none, so it is a metal. The density of states at the Fermi level, averaged over about 0.1 eV, is 0.37 per eV per atom."]}, "run_times": {"this_calculation": ["PBE single point, 4 runs (3 atoms): from 4 s (512 k-points, light settings) to 5 s (512 k-points, spin-polarised, light settings) on 4 vCPUs (AMD EPYC), summing to 19 s.", "PBE relaxation, 2 runs (3 atoms): 7 s (800 k-points, 5 steps) and 15 s (3,200 k-points, 4 steps) on 4 vCPUs (AMD EPYC).", "PBE single point with band energies (3 atoms, 800 k-points, bands at 278 k-points): 9 s on 4 vCPUs (AMD EPYC).", "Together these used 3.3 vCPU-minutes."]}}